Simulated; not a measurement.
{"formula": "ZnGa2Te3Se", "space_group": "P1", "property": "electric field gradients and quadrupole couplings", "method": {"name": "r²SCAN+rVV10", "program": "dft", "known_error": "In our tests on 74 crystals, 83 quadrupole couplings of various elements lay typically 10% from the measured ones, and within 25% four times in five, though small ones can be far off."}, "notes": ["The gradients are for atoms at rest. Vzz is the tensor's principal value of largest size. A coupling is the size of eQVzz/h, for the isotope's tabulated quadrupole moment Q (Stone, IAEA, INDC(NDS)-0833, 2021). A site's number counts its element's sites in the structure's order.", "Spin–orbit coupling is left out, which can move the gradients at and beside Te. In our tests it moved some heavy elements' by next to nothing, and Bi's in Bi₂Se₃ by over half.", "The remaining notes are on the crystal's structure and ground state.", "The gap in r²SCAN+rVV10 is typically 20 to 30% too narrow, by our tests.", "With spin–orbit coupling a gap in r²SCAN+rVV10 is usually too narrow, so it needn't be nearer the real one than the gap without."], "caution": "Some of these results are doubtful; see the notes after them.", "structure": {"cell": {"a": 5.868, "b": 5.879, "c": 7.085, "alpha": 114.37, "beta": 113.48, "gamma": 90.86}, "sites": [["Zn", "1a", 0, 0, 0], ["Ga", "1a", 0.5206, 0.5226, 0.0012], ["Ga", "1a", 0.7549, 0.2819, 0.5158], ["Te", "1a", 0.1411, 0.121, 0.735], ["Te", "1a", 0.3788, 0.88, 0.2753], ["Te", "1a", 0.9136, 0.4189, 0.2733], ["Se", "1a", 0.6231, 0.6417, 0.7478]], "relaxed_in": "r²SCAN+rVV10", "starting_structure": "a calculated one from the Open Quantum Materials Database"}, "values": {"sites": {"Zn": {"Vzz_1e21_V_per_m2": 0.62, "asymmetry": 0.49, "isotope": "67Zn", "quadrupole_coupling_size_MHz": 1.84, "highest_NQR_line_MHz": 0.528}, "Ga1": {"Vzz_1e21_V_per_m2": 0.45, "asymmetry": 0.89, "Vzz_axis": "at 41° to its shortest bond (to Se)", "isotope": "69Ga", "quadrupole_coupling_size_MHz": 1.87, "highest_NQR_line_MHz": 1.05}, "Ga2": {"Vzz_1e21_V_per_m2": -0.42, "asymmetry": 0.54, "Vzz_axis": "at 88° to its shortest bond (to Se)", "isotope": "69Ga", "quadrupole_coupling_size_MHz": 1.74, "highest_NQR_line_MHz": 0.911}, "Te1": {"Vzz_1e21_V_per_m2": -30.2, "asymmetry": 0.5}, "Te2": {"Vzz_1e21_V_per_m2": -29.9, "asymmetry": 0.58}, "Te3": {"Vzz_1e21_V_per_m2": -29.7, "asymmetry": 0.56}, "Se": {"Vzz_1e21_V_per_m2": -19.8, "asymmetry": 0.54}}}, "ground_state": {"method": "r²SCAN+rVV10", "program": "dft", "energy_above_hull_meV_per_atom": 12, "magnetic_order": "none"}, "notes_on_the_results": {"notes": ["By Löwdin's projections, Ga1's p orbital along the axis of Vzz holds 0.62 electrons, and the two across it 0.63 each on average; Ga2's p orbital along the axis of Vzz holds 0.64 electrons, and the two across it 0.62 each on average. These counts move charge from anions to cations, so they compare only between sites with like neighbours, and to about 0.03 electron. In our tests an imbalance of under 0.2 electron followed the gradient poorly.", "Where the asymmetry is near 1, Vzz's sign and axis say little."]}, "run_times": {"this_property": ["r²SCAN+rVV10 single point with electric field gradients (7 atoms, 240 k-points): 22 s on 16 vCPUs (AMD EPYC).", "r²SCAN+rVV10 single point (7 atoms, 240 k-points): 22 s on 16 vCPUs (AMD EPYC).", "Together these used 12 vCPU-minutes."]}}